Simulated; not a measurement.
{"material": "amorphous Dy₀.₉Zr₀.₁O₁.₅₅ on GaN", "family": "amorphous insulators on GaN and silicon carbide", "design": {"channel": "GaN", "host": "Dy", "guest": "Zr", "share": 0.1, "nitrogen": 0}, "what": "one periodic stack of amorphous Dy₀.₉Zr₀.₁O₁.₅₅ and GaN(0001), with two interfaces", "formula": "Dy36Ga120Zr4H18N120O71", "method": "Quenched from the melt with the learned potential PET-MAD, and partly relaxed in r²SCAN (our DFT code) with the channel's inner planes held. The barriers use this stack's line-up, HSE06 edges for the channel, and dielectric-dependent PBE0 edges for the vibrating glass. The channel is two mirrored halves, whose backs are capped with hydrogen and face each other across a gap.", "check_against_measurements": {"summary": "Barriers for holes were compared with 18 photoemission values from three groups, mostly of simple oxides on GaN. A change of insulator within one group's values was 0.63 eV off, against 1.03 eV for predicting no change, but among the metal oxides alone it was hardly better than predicting no change. Barriers for electrons failed the same check (1.6 eV off, no better than no change), and oxynitrides, the interface's own dipole and the other properties are unchecked.", "properties": {"barrier for holes": {"bar": "missed, with an error in a change of 0.63 eV, where 0.5 was allowed and predicting no change gives 1.03", "least_change_taken_as_resolved": "0.65 eV"}}, "failed": {"barrier for electrons": "an error in a change of 1.63 eV, against a bar of 0.50 and 1.60 for predicting no change"}}, "known_limit": "Against 12 measured cases on GaN and SiC, ten of this method's conduction edges were within about 0.8 eV, as often high as low. MgO's was about 3 eV too low, and that of an oxide of Al and Ti 1.5 eV too high. So a change in the barrier for electrons between insulators was no better than predicting none. Where our DFT code holds a lanthanide's 4f shell in the core, it uses pslibrary's PAW files with an added f projector. That projector was set by agreement with VASP, so a repeat in VASP isn't wholly independent.", "caveats": ["The learned potential treated Dy as Y. DFT has Dy with its 4f shell in the core, so the edges leave out any 4f levels.", "By our own rule, a cell is partly crystallised if its cations' strongest Bragg peak is over half a perfect crystal's. Glassy ones have 0.15 to 0.4 of it, and some lie between.", "The hybrid's gaps of these glasses can miss those of real films by about 2 eV either way. Silica's is 9.9 eV against a measured 8.9 (Afanas'ev and Stesmans, 2000), and MgO's barriers on GaN are 2.3 eV for holes and 0.1 for electrons, against a measured 1.2 and 2.8 (Supardan and colleagues, 2019)."], "quench_ps": 13.8, "partly_crystallised": false, "strongest_bragg_peak_of_the_cations": 0.366, "barriers_ev": {"electrons": 0.645, "holes": 1.541}, "r2scan_gap_at_one_k_point_ev": 2.184, "largest_force_left_ev_angstrom": 0.079, "structure_from_learned_potential": {"lattice_angstrom": [[9.567, 5.524, 0.0], [-9.567, 5.524, 0.0], [0.0, 0.0, 45.599]], "sites_fractional": [["Ga", 0.0089, 0.4971, 0.6153], ["Ga", 0.1697, 0.8281, 0.6147], ["Ga", 0.0123, 0.9973, 0.6152], ["Ga", 0.1677, 0.3277, 0.6143], ["Ga", 0.338, 0.6706, 0.616], ["Ga", 0.339, 0.1734, 0.6157], ["Ga", 0.5071, 0.5126, 0.616], ["Ga", 0.6722, 0.843, 0.6158], ["Ga", 0.5062, 0.0127, 0.6172], ["Ga", 0.6701, 0.3424, 0.6161], ["Ga", 0.8401, 0.6691, 0.6154], ["Ga", 0.836, 0.1702, 0.617], ["N", 0.1716, 0.6646, 0.6004], ["N", 0.3361, 0.0028, 0.6022], ["N", 0.1722, 0.1661, 0.6002], ["N", 0.3348, 0.5014, 0.602], ["N", 0.5034, 0.8412, 0.6023], ["N", 0.5041, 0.3421, 0.6016], ["N", 0.6748, 0.6758, 0.6015], ["N", 0.8436, 0.0057, 0.6027], ["N", 0.6721, 0.1744, 0.602], ["N", 0.8414, 0.5024, 0.6019], ["N", 0.0053, 0.8311, 0.6003], ["N", 0.002, 0.3298, 0.6008], ["Ga", 0.1672, 0.666, 0.5582], ["Ga", 0.3339, 0.0003, 0.559], ["Ga", 0.1675, 0.1663, 0.558], ["Ga", 0.3336, 0.5002, 0.5589], ["Ga", 0.5001, 0.8344, 0.5591], ["Ga", 0.5004, 0.3346, 0.5588], ["Ga", 0.6679, 0.668, 0.5587], ["Ga", 0.835, 0.0013, 0.5592], ["Ga", 0.6674, 0.1677, 0.559], ["Ga", 0.8346, 0.5003, 0.5589], ["Ga", 0.0006, 0.8332, 0.5581], ["Ga", 0.9997, 0.3323, 0.5584], ["N", 0.0, 0.5, 0.5443], ["N", 0.1667, 0.8333, 0.5443], ["N", 0.0, 0.0, 0.5443], ["N", 0.1667, 0.3333, 0.5443], ["N", 0.3333, 0.6667, 0.5443], ["N", 0.3333, 0.1667, 0.5443], ["N", 0.5, 0.5, 0.5443], ["N", 0.6667, 0.8333, 0.5443], ["N", 0.5, 0.0, 0.5443], ["N", 0.6667, 0.3333, 0.5443], ["N", 0.8333, 0.6667, 0.5443], ["N", 0.8333, 0.1667, 0.5443], ["Ga", 0.0, 0.5, 0.5014], ["Ga", 0.1667, 0.8333, 0.5014], ["Ga", 0.0, 0.0, 0.5014], ["Ga", 0.1667, 0.3333, 0.5014], ["Ga", 0.3333, 0.6667, 0.5014], ["Ga", 0.3333, 0.1667, 0.5014], ["Ga", 0.5, 0.5, 0.5014], ["Ga", 0.6667, 0.8333, 0.5014], ["Ga", 0.5, 0.0, 0.5014], ["Ga", 0.6667, 0.3333, 0.5014], ["Ga", 0.8333, 0.6667, 0.5014], ["Ga", 0.8333, 0.1667, 0.5014], ["N", 0.1667, 0.6667, 0.4874], ["N", 0.3333, 1.0, 0.4874], ["N", 0.1667, 0.1667, 0.4874], ["N", 0.3333, 0.5, 0.4874], ["N", 0.5, 0.8333, 0.4874], ["N", 0.5, 0.3333, 0.4874], ["N", 0.6667, 0.6667, 0.4874], ["N", 0.8333, 1.0, 0.4874], ["N", 0.6667, 0.1667, 0.4874], ["N", 0.8333, 0.5, 0.4874], ["N", 0.0, 0.8333, 0.4874], ["N", 1.0, 0.3333, 0.4874], ["Ga", 0.1667, 0.6667, 0.4444], ["Ga", 0.3333, 1.0, 0.4444], ["Ga", 0.1667, 0.1667, 0.4444], ["Ga", 0.3333, 0.5, 0.4444], ["Ga", 0.5, 0.8333, 0.4444], ["Ga", 0.5, 0.3333, 0.4444], ["Ga", 0.6667, 0.6667, 0.4444], ["Ga", 0.8333, 1.0, 0.4444], ["Ga", 0.6667, 0.1667, 0.4444], ["Ga", 0.8333, 0.5, 0.4444], ["Ga", 0.0, 0.8333, 0.4444], ["Ga", 1.0, 0.3333, 0.4444], ["N", 0.0, 0.5, 0.4304], ["N", 0.1667, 0.8333, 0.4304], ["N", 0.0, 0.0, 0.4304], ["N", 0.1667, 0.3333, 0.4304], ["N", 0.3333, 0.6667, 0.4304], ["N", 0.3333, 0.1667, 0.4304], ["N", 0.5, 0.5, 0.4304], ["N", 0.6667, 0.8333, 0.4304], ["N", 0.5, 0.0, 0.4304], ["N", 0.6667, 0.3333, 0.4304], ["N", 0.8333, 0.6667, 0.4304], ["N", 0.8333, 0.1667, 0.4304], ["Ga", 0.0, 0.5, 0.3875], ["Ga", 0.1667, 0.8333, 0.3875], ["Ga", 0.0, 0.0, 0.3875], ["Ga", 0.1667, 0.3333, 0.3875], ["Ga", 0.3333, 0.6667, 0.3875], ["Ga", 0.3333, 0.1667, 0.3875], ["Ga", 0.5, 0.5, 0.3875], ["Ga", 0.6667, 0.8333, 0.3875], ["Ga", 0.5, 0.0, 0.3875], ["Ga", 0.6667, 0.3333, 0.3875], ["Ga", 0.8333, 0.6667, 0.3875], ["Ga", 0.8333, 0.1667, 0.3875], ["N", 0.1667, 0.6667, 0.3734], ["N", 0.3333, 1.0, 0.3734], ["N", 0.1667, 0.1667, 0.3734], ["N", 0.3333, 0.5, 0.3734], ["N", 0.5, 0.8333, 0.3734], ["N", 0.5, 0.3333, 0.3734], ["N", 0.6667, 0.6667, 0.3734], ["N", 0.8333, 1.0, 0.3734], ["N", 0.6667, 0.1667, 0.3734], ["N", 0.8333, 0.5, 0.3734], ["N", 0.0, 0.8333, 0.3734], ["N", 1.0, 0.3333, 0.3734], ["H", 0.3333, 1.0, 0.3511], ["H", 0.1667, 0.1667, 0.3511], ["H", 0.3333, 0.5, 0.3511], ["H", 0.5, 0.8333, 0.3511], ["H", 0.6667, 0.6667, 0.3511], ["H", 0.6667, 0.1667, 0.3511], ["H", 0.8333, 0.5, 0.3511], ["H", 0.0, 0.8333, 0.3511], ["H", 1.0, 0.3333, 0.3511], ["Ga", 0.9968, 0.5111, 0.0006], ["Ga", 0.171, 0.8377, 0.0003], ["Ga", 0.9978, 0.9915, 0.9983], ["Ga", 0.1539, 0.3306, 0.9982], ["Ga", 0.3284, 0.6563, 0.9987], ["Ga", 0.3226, 0.1763, 0.002], ["Ga", 0.4979, 0.4995, 0.0009], ["Ga", 0.6636, 0.8329, 0.0069], ["Ga", 0.4952, 0.001, 0.9994], ["Ga", 0.6569, 0.3267, 0.9984], ["Ga", 0.827, 0.663, 0.9998], ["Ga", 0.8319, 0.1725, 0.9982], ["N", 0.1713, 0.6711, 0.0145], ["N", 0.3333, 0.0088, 0.0141], ["N", 0.1499, 0.1638, 0.0148], ["N", 0.3259, 0.4915, 0.0139], ["N", 0.4941, 0.8311, 0.0131], ["N", 0.4975, 0.3342, 0.0151], ["N", 0.6639, 0.6675, 0.0154], ["N", 0.8324, 0.0018, 0.0123], ["N", 0.6635, 0.1636, 0.0134], ["N", 0.8218, 0.4949, 0.0142], ["N", 0.9979, 0.828, 0.0139], ["N", 0.9938, 0.339, 0.0135], ["Ga", 0.1674, 0.6672, 0.0569], ["Ga", 0.3336, 0.0014, 0.0569], ["Ga", 0.1642, 0.1667, 0.057], ["Ga", 0.3319, 0.4983, 0.0565], ["Ga", 0.4972, 0.8329, 0.0572], ["Ga", 0.5005, 0.3334, 0.0571], ["Ga", 0.6667, 0.6652, 0.0581], ["Ga", 0.8357, 0.0025, 0.0568], ["Ga", 0.6669, 0.1672, 0.0563], ["Ga", 0.8315, 0.4987, 0.0566], ["Ga", 0.0001, 0.8326, 0.0566], ["Ga", 1.0, 0.3344, 0.0563], ["N", 0.0, 0.5, 0.071], ["N", 0.1667, 0.8333, 0.071], ["N", 0.0, 0.0, 0.071], ["N", 0.1667, 0.3333, 0.071], ["N", 0.3333, 0.6667, 0.071], ["N", 0.3333, 0.1667, 0.071], ["N", 0.5, 0.5, 0.071], ["N", 0.6667, 0.8333, 0.071], ["N", 0.5, 0.0, 0.071], ["N", 0.6667, 0.3333, 0.071], ["N", 0.8333, 0.6667, 0.071], ["N", 0.8333, 0.1667, 0.071], ["Ga", 0.0, 0.5, 0.1139], ["Ga", 0.1667, 0.8333, 0.1139], ["Ga", 0.0, 0.0, 0.1139], ["Ga", 0.1667, 0.3333, 0.1139], ["Ga", 0.3333, 0.6667, 0.1139], ["Ga", 0.3333, 0.1667, 0.1139], ["Ga", 0.5, 0.5, 0.1139], ["Ga", 0.6667, 0.8333, 0.1139], ["Ga", 0.5, 0.0, 0.1139], ["Ga", 0.6667, 0.3333, 0.1139], ["Ga", 0.8333, 0.6667, 0.1139], ["Ga", 0.8333, 0.1667, 0.1139], ["N", 0.1667, 0.6667, 0.128], ["N", 0.3333, 1.0, 0.128], ["N", 0.1667, 0.1667, 0.128], ["N", 0.3333, 0.5, 0.128], ["N", 0.5, 0.8333, 0.128], ["N", 0.5, 0.3333, 0.128], ["N", 0.6667, 0.6667, 0.128], ["N", 0.8333, 1.0, 0.128], ["N", 0.6667, 0.1667, 0.128], ["N", 0.8333, 0.5, 0.128], ["N", 0.0, 0.8333, 0.128], ["N", 1.0, 0.3333, 0.128], ["Ga", 0.1667, 0.6667, 0.1709], ["Ga", 0.3333, 1.0, 0.1709], ["Ga", 0.1667, 0.1667, 0.1709], ["Ga", 0.3333, 0.5, 0.1709], ["Ga", 0.5, 0.8333, 0.1709], ["Ga", 0.5, 0.3333, 0.1709], ["Ga", 0.6667, 0.6667, 0.1709], ["Ga", 0.8333, 1.0, 0.1709], ["Ga", 0.6667, 0.1667, 0.1709], ["Ga", 0.8333, 0.5, 0.1709], ["Ga", 0.0, 0.8333, 0.1709], ["Ga", 1.0, 0.3333, 0.1709], ["N", 0.0, 0.5, 0.1849], ["N", 0.1667, 0.8333, 0.1849], ["N", 0.0, 0.0, 0.1849], ["N", 0.1667, 0.3333, 0.1849], ["N", 0.3333, 0.6667, 0.1849], ["N", 0.3333, 0.1667, 0.1849], ["N", 0.5, 0.5, 0.1849], ["N", 0.6667, 0.8333, 0.1849], ["N", 0.5, 0.0, 0.1849], ["N", 0.6667, 0.3333, 0.1849], ["N", 0.8333, 0.6667, 0.1849], ["N", 0.8333, 0.1667, 0.1849], ["Ga", 0.0, 0.5, 0.2278], ["Ga", 0.1667, 0.8333, 0.2278], ["Ga", 0.0, 0.0, 0.2278], ["Ga", 0.1667, 0.3333, 0.2278], ["Ga", 0.3333, 0.6667, 0.2278], ["Ga", 0.3333, 0.1667, 0.2278], ["Ga", 0.5, 0.5, 0.2278], ["Ga", 0.6667, 0.8333, 0.2278], ["Ga", 0.5, 0.0, 0.2278], ["Ga", 0.6667, 0.3333, 0.2278], ["Ga", 0.8333, 0.6667, 0.2278], ["Ga", 0.8333, 0.1667, 0.2278], ["N", 0.1667, 0.6667, 0.2419], ["N", 0.3333, 1.0, 0.2419], ["N", 0.1667, 0.1667, 0.2419], ["N", 0.3333, 0.5, 0.2419], ["N", 0.5, 0.8333, 0.2419], ["N", 0.5, 0.3333, 0.2419], ["N", 0.6667, 0.6667, 0.2419], ["N", 0.8333, 1.0, 0.2419], ["N", 0.6667, 0.1667, 0.2419], ["N", 0.8333, 0.5, 0.2419], ["N", 0.0, 0.8333, 0.2419], ["N", 1.0, 0.3333, 0.2419], ["H", 0.3333, 1.0, 0.2642], ["H", 0.1667, 0.1667, 0.2642], ["H", 0.3333, 0.5, 0.2642], ["H", 0.5, 0.8333, 0.2642], ["H", 0.6667, 0.6667, 0.2642], ["H", 0.6667, 0.1667, 0.2642], ["H", 0.8333, 0.5, 0.2642], ["H", 0.0, 0.8333, 0.2642], ["H", 1.0, 0.3333, 0.2642], ["O", 0.9931, 0.8165, 0.8892], ["Dy", 0.3289, 0.4279, 0.9361], ["O", 0.4567, 0.3259, 0.9137], ["O", 0.6632, 0.3616, 0.6564], ["Dy", 0.1239, 0.7013, 0.8627], ["Dy", 0.9742, 0.6511, 0.7953], ["O", 0.884, 0.7678, 0.7725], ["O", 0.4876, 0.9919, 0.9585], ["Dy", 0.7229, 0.7316, 0.6805], ["Zr", 0.5139, 0.8649, 0.8055], ["O", 0.0083, 0.1137, 0.8432], ["O", 0.0378, 0.2514, 0.7175], ["Dy", 0.2109, 0.4795, 0.6794], ["O", 0.5913, 0.8136, 0.7185], ["Dy", 0.6941, 0.4519, 0.7436], ["O", 0.5518, 0.2663, 0.7146], ["O", 0.8041, 0.0114, 0.9058], ["Dy", 0.4487, 0.0197, 0.8685], ["Dy", 0.3976, 0.1348, 0.9382], ["O", 0.2025, 0.0833, 0.7216], ["O", 0.3477, 0.6727, 0.6571], ["O", 0.6333, 0.5653, 0.7131], ["O", 0.4669, 0.004, 0.7856], ["Dy", 0.2325, 0.9845, 0.6788], ["O", 0.381, 0.9376, 0.7144], ["O", 0.6158, 0.6036, 0.8911], ["Dy", 0.5263, 0.7332, 0.8724], ["O", 0.7764, 0.1839, 0.743], ["O", 0.8536, 0.4431, 0.7119], ["O", 0.7125, 0.9608, 0.7889], ["O", 0.3329, 0.504, 0.8894], ["Dy", 0.7097, 0.2433, 0.6846], ["O", 0.0567, 0.8825, 0.8275], ["Dy", 0.4673, 0.3622, 0.8033], ["O", 0.299, 0.2157, 0.9638], ["O", 0.8502, 0.672, 0.656], ["Dy", 0.2675, 0.9978, 0.8076], ["O", 0.8483, 0.4428, 0.7753], ["O", 0.7872, 0.2299, 0.8312], ["O", 0.3473, 0.1464, 0.8467], ["Dy", 0.318, 0.7888, 0.934], ["O", 0.0447, 0.9891, 0.6552], ["Dy", 0.4093, 0.1107, 0.7449], ["O", 0.161, 0.2073, 0.898], ["Dy", 0.9056, 0.939, 0.8079], ["O", 0.5684, 0.2754, 0.7754], ["Dy", 0.7811, 0.3698, 0.863], ["Zr", 0.183, 0.2435, 0.7453], ["Dy", 0.4845, 0.6012, 0.74], ["O", 0.626, 0.2991, 0.9582], ["O", 0.9982, 0.5703, 0.963], ["O", 0.4857, 0.8703, 0.9016], ["Dy", 0.6611, 0.4893, 0.9331], ["O", 0.9949, 0.9663, 0.9581], ["O", 0.1542, 0.2966, 0.6546], ["Dy", 0.8054, 0.0748, 0.8604], ["O", 0.834, 0.1734, 0.6585], ["O", 0.2952, 0.1869, 0.7767], ["Dy", 0.1355, 0.3497, 0.8632], ["O", 0.4366, 0.6813, 0.8279], ["O", 0.1414, 0.5284, 0.8391], ["O", 0.1811, 0.3894, 0.7714], ["O", 0.5615, 0.5249, 0.7728], ["O", 0.3996, 0.7071, 0.7724], ["Dy", 0.7782, 0.9919, 0.7417], ["Dy", 0.664, 0.0676, 0.927], ["O", 0.6725, 0.8665, 0.6563], ["Zr", 0.2587, 0.5426, 0.8041], ["O", 0.5835, 0.9469, 0.846], ["O", 0.2875, 0.9806, 0.9011], ["O", 0.9197, 0.5892, 0.8415], ["O", 0.2011, 0.8697, 0.9603], ["O", 0.7562, 0.8336, 0.8461], ["Dy", 0.8008, 0.6786, 0.8644], ["O", 0.5202, 0.0422, 0.6581], ["Dy", 0.2509, 0.7583, 0.7438], ["O", 0.3471, 0.182, 0.6563], ["Dy", 0.0033, 0.7721, 0.9366], ["O", 0.1273, 0.6004, 0.7793], ["O", 0.8399, 0.1788, 0.9573], ["Dy", 0.9807, 0.1178, 0.677], ["O", 0.3324, 0.6337, 0.9587], ["Dy", 0.71, 0.2068, 0.7874], ["O", 0.8099, 0.6677, 0.96], ["O", 0.9431, 0.3082, 0.887], ["Dy", 0.4412, 0.3873, 0.8711], ["Dy", 0.9946, 0.1282, 0.9328], ["O", 0.0721, 0.7872, 0.7136], ["O", 0.036, 0.4854, 0.6553], ["Dy", 0.9911, 0.4085, 0.7435], ["Dy", 0.4812, 0.3689, 0.6813], ["O", 0.9958, 0.0555, 0.764], ["O", 0.3032, 0.8548, 0.8362], ["O", 0.8866, 0.9194, 0.7108], ["O", 0.5152, 0.5178, 0.9615], ["Zr", 0.0203, 0.8958, 0.7403], ["O", 0.1698, 0.8777, 0.768], ["O", 0.1226, 0.3364, 0.957], ["O", 0.1348, 0.6471, 0.9077], ["O", 0.5237, 0.5474, 0.6561], ["Dy", 0.1331, 0.0294, 0.8707], ["Dy", 0.9783, 0.4452, 0.9267], ["O", 0.6215, 0.4305, 0.844], ["O", 0.1683, 0.8006, 0.6547], ["O", 0.3086, 0.3996, 0.8287], ["O", 0.3323, 0.4028, 0.7167], ["Dy", 0.4897, 0.8595, 0.68], ["Dy", 0.9897, 0.6212, 0.6801], ["O", 0.6348, 0.179, 0.891], ["O", 0.8354, 0.508, 0.9043], ["O", 0.1593, 0.5765, 0.7157]]}, "structure_after_r2scan": {"lattice_angstrom": [[9.567, 5.524, 0.0], [-9.567, 5.524, 0.0], [0.0, 0.0, 45.599]], "sites_fractional": [["Ga", 0.0088, 0.4951, 0.6149], ["Ga", 0.1686, 0.8258, 0.6143], ["Ga", 0.011, 0.9952, 0.6155], ["Ga", 0.1654, 0.3238, 0.6141], ["Ga", 0.3367, 0.6675, 0.6152], ["Ga", 0.3378, 0.1694, 0.6154], ["Ga", 0.5053, 0.5091, 0.6159], ["Ga", 0.6713, 0.8401, 0.6161], ["Ga", 0.5056, 0.009, 0.617], ["Ga", 0.6699, 0.3395, 0.616], ["Ga", 0.8385, 0.667, 0.6155], ["Ga", 0.8357, 0.1679, 0.6168], ["N", 0.1711, 0.6629, 0.6001], ["N", 0.3359, 1.0, 0.6021], ["N", 0.1712, 0.163, 0.6001], ["N", 0.3331, 0.498, 0.6019], ["N", 0.5033, 0.8386, 0.6023], ["N", 0.5035, 0.3392, 0.6017], ["N", 0.6733, 0.6733, 0.6017], ["N", 0.8424, 0.0031, 0.6028], ["N", 0.6715, 0.1718, 0.602], ["N", 0.8409, 0.5007, 0.602], ["N", 0.0041, 0.8293, 0.6004], ["N", 0.0011, 0.3277, 0.6005], ["Ga", 0.1672, 0.666, 0.558], ["Ga", 0.3339, 0.0001, 0.559], ["Ga", 0.1672, 0.166, 0.558], ["Ga", 0.3332, 0.4997, 0.5588], ["Ga", 0.5004, 0.8345, 0.559], ["Ga", 0.5004, 0.3343, 0.5588], ["Ga", 0.6678, 0.6679, 0.5588], ["Ga", 0.835, 0.0009, 0.5593], ["Ga", 0.6674, 0.1674, 0.559], ["Ga", 0.8345, 0.5001, 0.5589], ["Ga", 0.0003, 0.8328, 0.5582], ["Ga", 0.9996, 0.3323, 0.5582], ["N", 0.0, 0.5, 0.5443], ["N", 0.1667, 0.8333, 0.5443], ["N", 0.0, 0.0, 0.5443], ["N", 0.1667, 0.3333, 0.5443], ["N", 0.3333, 0.6667, 0.5443], ["N", 0.3333, 0.1667, 0.5443], ["N", 0.5, 0.5, 0.5443], ["N", 0.6667, 0.8333, 0.5443], ["N", 0.5, 0.0, 0.5443], ["N", 0.6667, 0.3333, 0.5443], ["N", 0.8333, 0.6667, 0.5443], ["N", 0.8333, 0.1667, 0.5443], ["Ga", 0.0, 0.5, 0.5014], ["Ga", 0.1667, 0.8333, 0.5014], ["Ga", 0.0, 0.0, 0.5014], ["Ga", 0.1667, 0.3333, 0.5014], ["Ga", 0.3333, 0.6667, 0.5014], ["Ga", 0.3333, 0.1667, 0.5014], ["Ga", 0.5, 0.5, 0.5014], ["Ga", 0.6667, 0.8333, 0.5014], ["Ga", 0.5, 0.0, 0.5014], ["Ga", 0.6667, 0.3333, 0.5014], ["Ga", 0.8333, 0.6667, 0.5014], ["Ga", 0.8333, 0.1667, 0.5014], ["N", 0.1667, 0.6667, 0.4874], ["N", 0.3333, 1.0, 0.4874], ["N", 0.1667, 0.1667, 0.4874], ["N", 0.3333, 0.5, 0.4874], ["N", 0.5, 0.8333, 0.4874], ["N", 0.5, 0.3333, 0.4874], ["N", 0.6667, 0.6667, 0.4874], ["N", 0.8333, 1.0, 0.4874], ["N", 0.6667, 0.1667, 0.4874], ["N", 0.8333, 0.5, 0.4874], ["N", 0.0, 0.8333, 0.4874], ["N", 1.0, 0.3333, 0.4874], ["Ga", 0.1667, 0.6667, 0.4444], ["Ga", 0.3333, 1.0, 0.4444], ["Ga", 0.1667, 0.1667, 0.4444], ["Ga", 0.3333, 0.5, 0.4444], ["Ga", 0.5, 0.8333, 0.4444], ["Ga", 0.5, 0.3333, 0.4444], ["Ga", 0.6667, 0.6667, 0.4444], ["Ga", 0.8333, 1.0, 0.4444], ["Ga", 0.6667, 0.1667, 0.4444], ["Ga", 0.8333, 0.5, 0.4444], ["Ga", 0.0, 0.8333, 0.4444], ["Ga", 1.0, 0.3333, 0.4444], ["N", 0.0, 0.5, 0.4304], ["N", 0.1667, 0.8333, 0.4304], ["N", 0.0, 0.0, 0.4304], ["N", 0.1667, 0.3333, 0.4304], ["N", 0.3333, 0.6667, 0.4304], ["N", 0.3333, 0.1667, 0.4304], ["N", 0.5, 0.5, 0.4304], ["N", 0.6667, 0.8333, 0.4304], ["N", 0.5, 0.0, 0.4304], ["N", 0.6667, 0.3333, 0.4304], ["N", 0.8333, 0.6667, 0.4304], ["N", 0.8333, 0.1667, 0.4304], ["Ga", 0.0, 0.5, 0.3875], ["Ga", 0.1667, 0.8333, 0.3875], ["Ga", 0.0, 0.0, 0.3875], ["Ga", 0.1667, 0.3333, 0.3875], ["Ga", 0.3333, 0.6667, 0.3875], ["Ga", 0.3333, 0.1667, 0.3875], ["Ga", 0.5, 0.5, 0.3875], ["Ga", 0.6667, 0.8333, 0.3875], ["Ga", 0.5, 0.0, 0.3875], ["Ga", 0.6667, 0.3333, 0.3875], ["Ga", 0.8333, 0.6667, 0.3875], ["Ga", 0.8333, 0.1667, 0.3875], ["N", 0.1667, 0.6667, 0.3734], ["N", 0.3333, 1.0, 0.3734], ["N", 0.1667, 0.1667, 0.3734], ["N", 0.3333, 0.5, 0.3734], ["N", 0.5, 0.8333, 0.3734], ["N", 0.5, 0.3333, 0.3734], ["N", 0.6667, 0.6667, 0.3734], ["N", 0.8333, 1.0, 0.3734], ["N", 0.6667, 0.1667, 0.3734], ["N", 0.8333, 0.5, 0.3734], ["N", 0.0, 0.8333, 0.3734], ["N", 1.0, 0.3333, 0.3734], ["H", 0.3333, 1.0, 0.3511], ["H", 0.1667, 0.1667, 0.3511], ["H", 0.3333, 0.5, 0.3511], ["H", 0.5, 0.8333, 0.3511], ["H", 0.6667, 0.6667, 0.3511], ["H", 0.6667, 0.1667, 0.3511], ["H", 0.8333, 0.5, 0.3511], ["H", 0.0, 0.8333, 0.3511], ["H", 1.0, 0.3333, 0.3511], ["Ga", 0.9973, 0.5115, 0.9997], ["Ga", 0.1718, 0.8377, 0.0], ["Ga", 0.9978, 0.9914, 0.9983], ["Ga", 0.1538, 0.3306, 0.9982], ["Ga", 0.3287, 0.6558, 0.9985], ["Ga", 0.323, 0.1755, 0.0013], ["Ga", 0.498, 0.4994, 0.0004], ["Ga", 0.664, 0.833, 0.0071], ["Ga", 0.4958, 0.0005, 0.9992], ["Ga", 0.6574, 0.3267, 0.998], ["Ga", 0.827, 0.6628, 0.9997], ["Ga", 0.832, 0.1723, 0.998], ["N", 0.1713, 0.6708, 0.0142], ["N", 0.334, 0.0088, 0.0138], ["N", 0.1513, 0.1641, 0.0145], ["N", 0.3264, 0.4914, 0.0138], ["N", 0.4942, 0.8306, 0.0131], ["N", 0.4976, 0.3339, 0.0147], ["N", 0.6638, 0.667, 0.0152], ["N", 0.8331, 0.0021, 0.0125], ["N", 0.6638, 0.1638, 0.0132], ["N", 0.8228, 0.495, 0.0138], ["N", 0.9984, 0.828, 0.0137], ["N", 0.9941, 0.3395, 0.0132], ["Ga", 0.1673, 0.6672, 0.0567], ["Ga", 0.3334, 0.0015, 0.0567], ["Ga", 0.1645, 0.1669, 0.0568], ["Ga", 0.3319, 0.4982, 0.0565], ["Ga", 0.497, 0.8328, 0.0572], ["Ga", 0.5005, 0.3333, 0.0569], ["Ga", 0.6666, 0.6649, 0.0579], ["Ga", 0.8359, 0.0027, 0.0568], ["Ga", 0.6666, 0.167, 0.0562], ["Ga", 0.8315, 0.4986, 0.0564], ["Ga", 0.0001, 0.8326, 0.0565], ["Ga", 0.9998, 0.3347, 0.0562], ["N", 0.0, 0.5, 0.071], ["N", 0.1667, 0.8333, 0.071], ["N", 0.0, 0.0, 0.071], ["N", 0.1667, 0.3333, 0.071], ["N", 0.3333, 0.6667, 0.071], ["N", 0.3333, 0.1667, 0.071], ["N", 0.5, 0.5, 0.071], ["N", 0.6667, 0.8333, 0.071], ["N", 0.5, 0.0, 0.071], ["N", 0.6667, 0.3333, 0.071], ["N", 0.8333, 0.6667, 0.071], ["N", 0.8333, 0.1667, 0.071], ["Ga", 0.0, 0.5, 0.1139], ["Ga", 0.1667, 0.8333, 0.1139], ["Ga", 0.0, 0.0, 0.1139], ["Ga", 0.1667, 0.3333, 0.1139], ["Ga", 0.3333, 0.6667, 0.1139], ["Ga", 0.3333, 0.1667, 0.1139], ["Ga", 0.5, 0.5, 0.1139], ["Ga", 0.6667, 0.8333, 0.1139], ["Ga", 0.5, 0.0, 0.1139], ["Ga", 0.6667, 0.3333, 0.1139], ["Ga", 0.8333, 0.6667, 0.1139], ["Ga", 0.8333, 0.1667, 0.1139], ["N", 0.1667, 0.6667, 0.128], ["N", 0.3333, 1.0, 0.128], ["N", 0.1667, 0.1667, 0.128], ["N", 0.3333, 0.5, 0.128], ["N", 0.5, 0.8333, 0.128], ["N", 0.5, 0.3333, 0.128], ["N", 0.6667, 0.6667, 0.128], ["N", 0.8333, 1.0, 0.128], ["N", 0.6667, 0.1667, 0.128], ["N", 0.8333, 0.5, 0.128], ["N", 0.0, 0.8333, 0.128], ["N", 1.0, 0.3333, 0.128], ["Ga", 0.1667, 0.6667, 0.1709], ["Ga", 0.3333, 1.0, 0.1709], ["Ga", 0.1667, 0.1667, 0.1709], ["Ga", 0.3333, 0.5, 0.1709], ["Ga", 0.5, 0.8333, 0.1709], ["Ga", 0.5, 0.3333, 0.1709], ["Ga", 0.6667, 0.6667, 0.1709], ["Ga", 0.8333, 1.0, 0.1709], ["Ga", 0.6667, 0.1667, 0.1709], ["Ga", 0.8333, 0.5, 0.1709], ["Ga", 0.0, 0.8333, 0.1709], ["Ga", 1.0, 0.3333, 0.1709], ["N", 0.0, 0.5, 0.1849], ["N", 0.1667, 0.8333, 0.1849], ["N", 0.0, 0.0, 0.1849], ["N", 0.1667, 0.3333, 0.1849], ["N", 0.3333, 0.6667, 0.1849], ["N", 0.3333, 0.1667, 0.1849], ["N", 0.5, 0.5, 0.1849], ["N", 0.6667, 0.8333, 0.1849], ["N", 0.5, 0.0, 0.1849], ["N", 0.6667, 0.3333, 0.1849], ["N", 0.8333, 0.6667, 0.1849], ["N", 0.8333, 0.1667, 0.1849], ["Ga", 0.0, 0.5, 0.2278], ["Ga", 0.1667, 0.8333, 0.2278], ["Ga", 0.0, 0.0, 0.2278], ["Ga", 0.1667, 0.3333, 0.2278], ["Ga", 0.3333, 0.6667, 0.2278], ["Ga", 0.3333, 0.1667, 0.2278], ["Ga", 0.5, 0.5, 0.2278], ["Ga", 0.6667, 0.8333, 0.2278], ["Ga", 0.5, 0.0, 0.2278], ["Ga", 0.6667, 0.3333, 0.2278], ["Ga", 0.8333, 0.6667, 0.2278], ["Ga", 0.8333, 0.1667, 0.2278], ["N", 0.1667, 0.6667, 0.2419], ["N", 0.3333, 1.0, 0.2419], ["N", 0.1667, 0.1667, 0.2419], ["N", 0.3333, 0.5, 0.2419], ["N", 0.5, 0.8333, 0.2419], ["N", 0.5, 0.3333, 0.2419], ["N", 0.6667, 0.6667, 0.2419], ["N", 0.8333, 1.0, 0.2419], ["N", 0.6667, 0.1667, 0.2419], ["N", 0.8333, 0.5, 0.2419], ["N", 0.0, 0.8333, 0.2419], ["N", 1.0, 0.3333, 0.2419], ["H", 0.3333, 1.0, 0.2642], ["H", 0.1667, 0.1667, 0.2642], ["H", 0.3333, 0.5, 0.2642], ["H", 0.5, 0.8333, 0.2642], ["H", 0.6667, 0.6667, 0.2642], ["H", 0.6667, 0.1667, 0.2642], ["H", 0.8333, 0.5, 0.2642], ["H", 0.0, 0.8333, 0.2642], ["H", 1.0, 0.3333, 0.2642], ["O", 0.9929, 0.8201, 0.8901], ["Dy", 0.3266, 0.421, 0.9355], ["O", 0.4561, 0.3244, 0.9131], ["O", 0.662, 0.3534, 0.6563], ["Dy", 0.1296, 0.6957, 0.8612], ["Dy", 0.9759, 0.637, 0.7941], ["O", 0.8857, 0.7624, 0.7738], ["O", 0.4879, 0.9897, 0.9583], ["Dy", 0.7159, 0.7224, 0.6817], ["Zr", 0.5128, 0.861, 0.8071], ["O", 0.0126, 0.1143, 0.8428], ["O", 0.0414, 0.2501, 0.7187], ["Dy", 0.2118, 0.4741, 0.6787], ["O", 0.5786, 0.7945, 0.7187], ["Dy", 0.6874, 0.4406, 0.7433], ["O", 0.5476, 0.2562, 0.7144], ["O", 0.8017, 0.0096, 0.9056], ["Dy", 0.4511, 0.0179, 0.8684], ["Dy", 0.4027, 0.1347, 0.9373], ["O", 0.2011, 0.073, 0.7226], ["O", 0.3449, 0.6671, 0.6562], ["O", 0.6233, 0.5519, 0.713], ["O", 0.4675, 0.997, 0.7848], ["Dy", 0.2252, 0.977, 0.6791], ["O", 0.3745, 0.9257, 0.714], ["O", 0.6212, 0.6, 0.8903], ["Dy", 0.5336, 0.7351, 0.8736], ["O", 0.7658, 0.1661, 0.7405], ["O", 0.8502, 0.4346, 0.7108], ["O", 0.7128, 0.958, 0.7901], ["O", 0.3376, 0.5053, 0.8893], ["Dy", 0.7013, 0.2292, 0.6845], ["O", 0.0617, 0.8805, 0.8289], ["Dy", 0.4596, 0.3504, 0.8024], ["O", 0.2991, 0.2099, 0.9628], ["O", 0.8452, 0.667, 0.6561], ["Dy", 0.2674, 0.9889, 0.8074], ["O", 0.8457, 0.4317, 0.7737], ["O", 0.7776, 0.2217, 0.8309], ["O", 0.349, 0.1387, 0.846], ["Dy", 0.3157, 0.7854, 0.934], ["O", 0.0403, 0.9857, 0.6556], ["Dy", 0.4092, 0.099, 0.7447], ["O", 0.1599, 0.2065, 0.8984], ["Dy", 0.9102, 0.9368, 0.8085], ["O", 0.566, 0.2661, 0.7749], ["Dy", 0.7768, 0.3667, 0.862], ["Zr", 0.1855, 0.2336, 0.7448], ["Dy", 0.4677, 0.5765, 0.741], ["O", 0.6271, 0.299, 0.9576], ["O", 0.0007, 0.5705, 0.9621], ["O", 0.4842, 0.8702, 0.9017], ["Dy", 0.6609, 0.4882, 0.9324], ["O", 0.9915, 0.9634, 0.958], ["O", 0.1456, 0.288, 0.6542], ["Dy", 0.8102, 0.0751, 0.8601], ["O", 0.8332, 0.169, 0.6582], ["O", 0.2926, 0.1674, 0.7768], ["Dy", 0.1384, 0.3479, 0.8639], ["O", 0.4435, 0.6757, 0.8291], ["O", 0.1445, 0.5248, 0.8387], ["O", 0.2544, 0.407, 0.7701], ["O", 0.5653, 0.5149, 0.7723], ["O", 0.4025, 0.7059, 0.7739], ["Dy", 0.7642, 0.9712, 0.7427], ["Dy", 0.6633, 0.0681, 0.9266], ["O", 0.669, 0.8594, 0.6567], ["Zr", 0.2699, 0.5386, 0.8045], ["O", 0.587, 0.9422, 0.8474], ["O", 0.2883, 0.9791, 0.9004], ["O", 0.9227, 0.5857, 0.8407], ["O", 0.2008, 0.8684, 0.96], ["O", 0.7624, 0.8345, 0.8466], ["Dy", 0.81, 0.6805, 0.8644], ["O", 0.5205, 0.0343, 0.658], ["Dy", 0.2551, 0.7471, 0.7446], ["O", 0.3438, 0.1725, 0.6559], ["Dy", 0.0023, 0.7744, 0.937], ["O", 0.1236, 0.5722, 0.7777], ["O", 0.8383, 0.1747, 0.9572], ["Dy", 0.9754, 0.1125, 0.678], ["O", 0.332, 0.6317, 0.9586], ["Dy", 0.708, 0.1972, 0.7862], ["O", 0.8085, 0.6641, 0.9599], ["O", 0.9397, 0.3038, 0.8859], ["Dy", 0.447, 0.3908, 0.8704], ["Dy", 0.9921, 0.1258, 0.933], ["O", 0.0643, 0.7793, 0.7134], ["O", 0.0391, 0.4842, 0.6547], ["Dy", 0.9834, 0.401, 0.7406], ["Dy", 0.4789, 0.3608, 0.681], ["O", 0.9958, 0.0516, 0.7642], ["O", 0.3121, 0.8478, 0.8347], ["O", 0.8809, 0.909, 0.7119], ["O", 0.5134, 0.5136, 0.9609], ["Zr", 0.0175, 0.8867, 0.7412], ["O", 0.1625, 0.8535, 0.769], ["O", 0.1228, 0.3314, 0.9571], ["O", 0.1381, 0.6421, 0.9061], ["O", 0.5195, 0.5402, 0.6559], ["Dy", 0.1385, 0.029, 0.871], ["Dy", 0.977, 0.4465, 0.9251], ["O", 0.6207, 0.4236, 0.8426], ["O", 0.1633, 0.7958, 0.6542], ["O", 0.3078, 0.3918, 0.8299], ["O", 0.3284, 0.3845, 0.714], ["Dy", 0.4835, 0.8492, 0.6802], ["Dy", 0.9852, 0.6153, 0.6795], ["O", 0.63, 0.1817, 0.8917], ["O", 0.8373, 0.509, 0.9032], ["O", 0.1591, 0.57, 0.7151]]}, "definitions": "The barrier for holes is the channel's valence edge less the insulator's, and that for electrons is the insulator's conduction edge less the channel's. By our own rule, the glass's valence edge passes over one filled level for every 20 anions, which in oxides usually puts it 0.2 to 0.7 eV under the highest, and with nitrogen can put it further. Its conduction edge passes over up to as many empty levels that are spread over fewer than ten atoms.", "run_times": ["r²SCAN and HSE06 on the channel's crystal in our DFT code (4 atoms): 11 s on 16 vCPUs (Intel Xeon).", "melt, quench and vibrations of the glass with PET-MAD, 6 runs (97 atoms): 783 to 2,592 s each on 4 vCPUs (AMD EPYC, Intel Xeon).", "r²SCAN relaxation of the glass in our DFT code, 6 runs (97 atoms): 137 to 662 s each on 16 vCPUs (AMD EPYC, Intel Xeon).", "levels of the glass in our DFT code, once with HSE06 and twice with dielectric-dependent PBE0, 6 runs (97 atoms): 318 to 1,573 s each on 16 vCPUs (Intel Xeon).", "melt and quench of the insulator on the channel with PET-MAD, 10 runs (279 atoms): 537 to 4,235 s each on 16 vCPUs (AMD EPYC, Intel Xeon).", "r²SCAN relaxation of the stack in our DFT code, 10 runs (369 atoms): 429 to 1,408 s each on 16 vCPUs (Intel Xeon)."]}